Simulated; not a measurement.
{"formula": "Zr13In3", "space_group": "Amm2", "property": "Bader charges", "method": {"name": "r²SCAN, with Bader's analysis of the density", "program": "our DFT code", "known_error": "In our tests on over 100 crystals, our DFT code's and VASP's mean charges of an element differed by 0.01 e in the median, and by about 0.3 e at most, in perchlorates, where our DFT code's match a calculation with all the electrons."}, "notes": ["Sites are numbered by element in the order of the structure's list, and are given only where an element's atoms differ by 0.05 e or more.", "A Bader charge is not an oxidation state: in a salt it's usually smaller, and in an alloy it also counts how the atoms share the space.", "Our own script averages the atoms' charges, and gives any maximum of the density on a bond between two like atoms of a non-metal or metalloid to those atoms.", "Electrons between the atoms, as in an electride, count as an atom's unless the density has a maximum there."], "values": {"mean_charges_e": {"Zr": 0.27, "In": -1.19}, "charges_of_unlike_sites_e": {"Zr1": 0.17, "Zr2": 0.11, "Zr3": 0.28, "Zr4": 0.1, "Zr5": 0.37, "Zr6": 0.34, "Zr7": 0.34, "In1": -1.03, "In2": -1.27}, "mean_basin_volumes_Å3": {"Zr": 21.7, "In": 27.8}}, "structure": {"cell": {"a": 8.634, "b": 9.174, "c": 9.224}, "sites": [["Zr", "2a", 0, 0, 0.0017], ["Zr", "2a", 0, 0, 0.497], ["Zr", "2b", 0.5, 0, 0.5], ["Zr", "4c", 0.243, 0, 0.2469], ["Zr", "4d", 0, 0.2455, 0.7507], ["Zr", "4e", 0.5, 0.244, 0.2465], ["Zr", "8f", 0.2548, 0.2512, 0.0006], ["In", "2b", 0.5, 0, 0.0012], ["In", "4c", 0.2505, 0, 0.7481]], "relaxed_in": "r²SCAN", "starting_structure": "a calculated one from the Alexandria database"}, "ground_state": {"method": "r²SCAN", "program": "our DFT code", "energy_above_hull_meV_per_atom": 86, "magnetic_order": "none"}, "run_times": {"this_property": ["Our DFT code, r²SCAN single point with Bader charges (16 atoms, 256 k-points): 41 s on 16 vCPUs (Intel Xeon)."]}}